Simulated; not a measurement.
{"series": "Ions by the loss of Cl from MCl(NMe2)2, in the gas", "what_changes": "the central atom, M", "about": "These values are gathered from the members' own records, and the series may have further members that aren't given here. A pair of members is compared in the methods that have both. The methods disagree on it if two put it in opposite orders, each by more than any stated margin, and it's otherwise too close to tell if one is within that margin. Signs are counted likewise. A percentage is null where the mean size is within the margin. Agreement between methods doesn't show that they're right.", "quantities": [{"quantity": "the threshold at 0 K of dissociative attachment, with the electron on what is lost, in eV", "methods_and_checks": ["A threshold is the least energy that an electron has to bring for the parts at rest, with no barrier or resonance calculated, and a negative one means that the step gives out energy. Single points in PySCF, in a triple-zeta basis with diffuse functions (quadruple zeta for CCSD(T)), on ωB97X-D3(BJ) structures, with a shared spin–orbit shift and, unless the value is vertical, zero-point energy. A member may never have been made. Each ion has the lowest form that any start reached. Other isomers weren't searched for, and may lie lower. Thresholds of attachment aren't checked against measurements."], "members": [{"member": "e⁻ + TiCl(NMe2)2 → Ti(NMe2)2 + Cl⁻", "ωB97M-V": 1.56, "PBE0-D3(BJ)": 1.54, "r²SCAN-D4": 1.56, "B2GP-PLYP-D3(BJ)": 1.67}, {"member": "e⁻ + ZrCl(NMe2)2 → Zr(NMe2)2 + Cl⁻", "note": "The methods disagree on the spin of Zr(NMe2)2: the triplet is lower in r²SCAN-D4, by up to 0.03 eV. The relaxed Zr(NMe2)2 is taken as the singlet in every method. In ωB97M-V, Zr(NMe2)2 is a mixture of spins (⟨S²⟩ is 0.52, against 0.00 for a pure singlet), and no energy is corrected for that.", "ωB97M-V": 1.87, "PBE0-D3(BJ)": 1.93, "r²SCAN-D4": 1.92, "B2GP-PLYP-D3(BJ)": 2.04}, {"member": "e⁻ + HfCl(NMe2)2 → Hf(NMe2)2 + Cl⁻", "ωB97M-V": 1.55, "PBE0-D3(BJ)": 1.79, "r²SCAN-D4": 2.03, "B2GP-PLYP-D3(BJ)": 1.71}, {"member": "e⁻ + BCl(NMe2)2 → B(NMe2)2 + Cl⁻", "ωB97M-V": 1.74, "PBE0-D3(BJ)": 1.61, "r²SCAN-D4": 1.5, "B2GP-PLYP-D3(BJ)": 1.65, "CCSD(T)": 1.68}, {"member": "e⁻ + AlCl(NMe2)2 → Al(NMe2)2 + Cl⁻", "ωB97M-V": 1.78, "PBE0-D3(BJ)": 1.6, "r²SCAN-D4": 1.56, "B2GP-PLYP-D3(BJ)": 1.7, "CCSD(T)": 1.72}, {"member": "e⁻ + GaCl(NMe2)2 → Ga(NMe2)2 + Cl⁻", "ωB97M-V": 0.99, "PBE0-D3(BJ)": 0.97, "r²SCAN-D4": 0.88, "B2GP-PLYP-D3(BJ)": 1.03}, {"member": "e⁻ + InCl(NMe2)2 → In(NMe2)2 + Cl⁻", "ωB97M-V": 0.5, "PBE0-D3(BJ)": 0.41, "r²SCAN-D4": 0.25, "B2GP-PLYP-D3(BJ)": 0.47}, {"member": "e⁻ + SiCl(NMe2)2 → Si(NMe2)2 + Cl⁻", "ωB97M-V": -0.78, "PBE0-D3(BJ)": -0.47, "r²SCAN-D4": -0.4, "B2GP-PLYP-D3(BJ)": -0.61, "CCSD(T)": -0.69}, {"member": "e⁻ + GeCl(NMe2)2 → Ge(NMe2)2 + Cl⁻", "ωB97M-V": -1.39, "PBE0-D3(BJ)": -1.18, "r²SCAN-D4": -1.14, "B2GP-PLYP-D3(BJ)": -1.31}, {"member": "e⁻ + SnCl(NMe2)2 → Sn(NMe2)2 + Cl⁻", "ωB97M-V": -1.32, "PBE0-D3(BJ)": -1.12, "r²SCAN-D4": -1.02, "B2GP-PLYP-D3(BJ)": -1.31}], "agreement": {"margin": 0.05, "all methods": {"on_each_member's_sign": {"agree": 10, "disagree": 0}, "on_each_pair's_order": {"agree": 37, "disagree": 4, "too_close_to_tell": 4}}, "PBE0-D3(BJ) against ωB97M-V": {"on_each_member's_sign": {"agree": 10, "disagree": 0}, "on_each_pair's_order": {"agree": 41, "disagree": 2, "too_close_to_tell": 2}, "mean_difference": 0.058, "mean_absolute_difference_as_percent_of_the_mean_size": 10.8, "mean_absolute_difference_in_changes_between_members_as_percent_of_their_mean_size": 13.7}, "r²SCAN-D4 against ωB97M-V": {"on_each_member's_sign": {"agree": 10, "disagree": 0}, "on_each_pair's_order": {"agree": 38, "disagree": 4, "too_close_to_tell": 3}, "mean_difference": 0.064, "mean_absolute_difference_as_percent_of_the_mean_size": 16.9, "mean_absolute_difference_in_changes_between_members_as_percent_of_their_mean_size": 21.7}, "B2GP-PLYP-D3(BJ) against ωB97M-V": {"on_each_member's_sign": {"agree": 10, "disagree": 0}, "on_each_pair's_order": {"agree": 38, "disagree": 1, "too_close_to_tell": 6}, "mean_difference": 0.054, "mean_absolute_difference_as_percent_of_the_mean_size": 7.0, "mean_absolute_difference_in_changes_between_members_as_percent_of_their_mean_size": 8.0}, "CCSD(T) against ωB97M-V": {"on_each_member's_sign": {"agree": 3, "disagree": 0}, "on_each_pair's_order": {"agree": 2, "disagree": 0, "too_close_to_tell": 1}, "mean_difference": -0.01, "mean_absolute_difference_as_percent_of_the_mean_size": 4.9, "mean_absolute_difference_in_changes_between_members_as_percent_of_their_mean_size": 5.9}}}, {"quantity": "the threshold at 0 K of dissociative ionisation, in eV", "methods_and_checks": ["A threshold is the least energy that an electron has to bring for the parts at rest, with no barrier or resonance calculated, and a negative one means that the step gives out energy. Single points in PySCF, in a triple-zeta basis with diffuse functions (quadruple zeta for CCSD(T)), on ωB97X-D3(BJ) structures, with a shared spin–orbit shift and, unless the value is vertical, zero-point energy. A member may never have been made. Each ion has the lowest form that any start reached. Other isomers weren't searched for, and may lie lower. The check that follows covers only the members that are marked as within it. On 16 measured thresholds of dissociative ionisation (of halomethanes, three hydrides and three carbonyls), ωB97M-V is off by a mean of 0.25 eV (2.1%), which passes the limit of 3% that was set beforehand, as do its trends."], "members": [{"member": "e⁻ + TiCl(NMe2)2 → Ti(NMe2)2⁺ + Cl + 2 e⁻", "ωB97M-V": 10.85, "PBE0-D3(BJ)": 10.78, "r²SCAN-D4": 10.9, "B2GP-PLYP-D3(BJ)": 10.83}, {"member": "e⁻ + ZrCl(NMe2)2 → Zr(NMe2)2⁺ + Cl + 2 e⁻", "ωB97M-V": 10.94, "PBE0-D3(BJ)": 10.86, "r²SCAN-D4": 10.91, "B2GP-PLYP-D3(BJ)": 10.87}, {"member": "e⁻ + HfCl(NMe2)2 → Hf(NMe2)2⁺ + Cl + 2 e⁻", "ωB97M-V": 11.01, "PBE0-D3(BJ)": 10.92, "r²SCAN-D4": 11.04, "B2GP-PLYP-D3(BJ)": 10.93}, {"member": "e⁻ + BCl(NMe2)2 → B(NMe2)2⁺ + Cl + 2 e⁻", "ωB97M-V": 10.13, "PBE0-D3(BJ)": 10.15, "r²SCAN-D4": 10.17, "B2GP-PLYP-D3(BJ)": 10.0, "CCSD(T)": 10.14}, {"member": "e⁻ + AlCl(NMe2)2 → Al(NMe2)2⁺ + Cl + 2 e⁻", "ωB97M-V": 11.51, "PBE0-D3(BJ)": 11.48, "r²SCAN-D4": 11.56, "B2GP-PLYP-D3(BJ)": 11.42, "CCSD(T)": 11.51}, {"member": "e⁻ + GaCl(NMe2)2 → Ga(NMe2)2⁺ + Cl + 2 e⁻", "ωB97M-V": 10.77, "PBE0-D3(BJ)": 10.72, "r²SCAN-D4": 10.77, "B2GP-PLYP-D3(BJ)": 10.68}, {"member": "e⁻ + InCl(NMe2)2 → In(NMe2)2⁺ + Cl + 2 e⁻", "note": "The methods disagree on the spin of In(NMe2)2⁺: the triplet is lower in r²SCAN-D4, by up to 0.07 eV. The relaxed In(NMe2)2⁺ is taken as the singlet in every method.", "ωB97M-V": 10.46, "PBE0-D3(BJ)": 10.34, "r²SCAN-D4": 10.37, "B2GP-PLYP-D3(BJ)": 10.31}, {"member": "e⁻ + SiCl(NMe2)2 → Si(NMe2)2⁺ + Cl + 2 e⁻", "ωB97M-V": 10.36, "PBE0-D3(BJ)": 10.39, "r²SCAN-D4": 10.4, "B2GP-PLYP-D3(BJ)": 10.27, "CCSD(T)": 10.36}, {"member": "e⁻ + GeCl(NMe2)2 → Ge(NMe2)2⁺ + Cl + 2 e⁻", "ωB97M-V": 9.55, "PBE0-D3(BJ)": 9.55, "r²SCAN-D4": 9.54, "B2GP-PLYP-D3(BJ)": 9.52}, {"member": "e⁻ + SnCl(NMe2)2 → Sn(NMe2)2⁺ + Cl + 2 e⁻", "ωB97M-V": 9.38, "PBE0-D3(BJ)": 9.36, "r²SCAN-D4": 9.44, "B2GP-PLYP-D3(BJ)": 9.26}], "agreement": {"margin": 0.05, "all methods": {"on_each_member's_sign": {"agree": 10, "disagree": 0}, "on_each_pair's_order": {"agree": 43, "disagree": 0, "too_close_to_tell": 2}}, "PBE0-D3(BJ) against ωB97M-V": {"on_each_member's_sign": {"agree": 10, "disagree": 0}, "on_each_pair's_order": {"agree": 44, "disagree": 0, "too_close_to_tell": 1}, "mean_difference": -0.041, "mean_absolute_difference_as_percent_of_the_mean_size": 0.5, "mean_absolute_difference_in_changes_between_members_as_percent_of_their_mean_size": 7.6}, "r²SCAN-D4 against ωB97M-V": {"on_each_member's_sign": {"agree": 10, "disagree": 0}, "on_each_pair's_order": {"agree": 43, "disagree": 0, "too_close_to_tell": 2}, "mean_difference": 0.014, "mean_absolute_difference_as_percent_of_the_mean_size": 0.4, "mean_absolute_difference_in_changes_between_members_as_percent_of_their_mean_size": 6.6}, "B2GP-PLYP-D3(BJ) against ωB97M-V": {"on_each_member's_sign": {"agree": 10, "disagree": 0}, "on_each_pair's_order": {"agree": 43, "disagree": 0, "too_close_to_tell": 2}, "mean_difference": -0.087, "mean_absolute_difference_as_percent_of_the_mean_size": 0.8, "mean_absolute_difference_in_changes_between_members_as_percent_of_their_mean_size": 6.1}, "CCSD(T) against ωB97M-V": {"on_each_member's_sign": {"agree": 3, "disagree": 0}, "on_each_pair's_order": {"agree": 3, "disagree": 0}, "mean_difference": 0.00333, "mean_absolute_difference_as_percent_of_the_mean_size": 0.0, "mean_absolute_difference_in_changes_between_members_as_percent_of_their_mean_size": 0.7}}}, {"quantity": "the threshold at 0 K of dissociative attachment, with the electron on what remains, in eV", "methods_and_checks": ["A threshold is the least energy that an electron has to bring for the parts at rest, with no barrier or resonance calculated, and a negative one means that the step gives out energy. Single points in PySCF, in a triple-zeta basis with diffuse functions (quadruple zeta for CCSD(T)), on ωB97X-D3(BJ) structures, with a shared spin–orbit shift and, unless the value is vertical, zero-point energy. A member may never have been made. Each ion has the lowest form that any start reached. Other isomers weren't searched for, and may lie lower. Thresholds of attachment aren't checked against measurements."], "members": [{"member": "e⁻ + TiCl(NMe2)2 → Ti(NMe2)2⁻ + Cl", "note": "In the reference determinant of B2GP-PLYP-D3(BJ), Ti(NMe2)2⁻ is a mixture of spins (⟨S²⟩ is 1.41, against 0.75 for a pure doublet), which makes B2GP-PLYP-D3(BJ) less sure.", "ωB97M-V": 4.75, "PBE0-D3(BJ)": 4.81, "r²SCAN-D4": 4.95, "B2GP-PLYP-D3(BJ)": 5.0}, {"member": "e⁻ + ZrCl(NMe2)2 → Zr(NMe2)2⁻ + Cl", "note": "In the reference determinant of B2GP-PLYP-D3(BJ), Zr(NMe2)2⁻ is a mixture of spins (⟨S²⟩ is 0.98, against 0.75 for a pure doublet), which makes B2GP-PLYP-D3(BJ) less sure.", "ωB97M-V": 5.1, "PBE0-D3(BJ)": 5.14, "r²SCAN-D4": 5.18, "B2GP-PLYP-D3(BJ)": 5.22}, {"member": "e⁻ + HfCl(NMe2)2 → Hf(NMe2)2⁻ + Cl", "ωB97M-V": 5.23, "PBE0-D3(BJ)": 5.22, "r²SCAN-D4": 5.36, "B2GP-PLYP-D3(BJ)": 5.27}, {"member": "e⁻ + BCl(NMe2)2 → B(NMe2)2⁻ + Cl", "ωB97M-V": 5.33, "PBE0-D3(BJ)": 5.36, "r²SCAN-D4": 5.3, "B2GP-PLYP-D3(BJ)": 5.33, "CCSD(T)": 5.2}, {"member": "e⁻ + AlCl(NMe2)2 → Al(NMe2)2⁻ + Cl", "ωB97M-V": 4.08, "PBE0-D3(BJ)": 4.02, "r²SCAN-D4": 4.09, "B2GP-PLYP-D3(BJ)": 4.14, "CCSD(T)": 4.02}, {"member": "e⁻ + GaCl(NMe2)2 → Ga(NMe2)2⁻ + Cl", "ωB97M-V": 2.89, "PBE0-D3(BJ)": 2.93, "r²SCAN-D4": 2.88, "B2GP-PLYP-D3(BJ)": 2.97}, {"member": "e⁻ + InCl(NMe2)2 → In(NMe2)2⁻ + Cl", "ωB97M-V": 2.03, "PBE0-D3(BJ)": 2.01, "r²SCAN-D4": 1.93, "B2GP-PLYP-D3(BJ)": 1.98}, {"member": "e⁻ + GeCl(NMe2)2 → Ge(NMe2)2⁻ + Cl", "ωB97M-V": 2.17, "PBE0-D3(BJ)": 2.22, "r²SCAN-D4": 2.25, "B2GP-PLYP-D3(BJ)": 2.2}, {"member": "e⁻ + SnCl(NMe2)2 → Sn(NMe2)2⁻ + Cl", "ωB97M-V": 1.81, "PBE0-D3(BJ)": 1.9, "r²SCAN-D4": 2.0, "B2GP-PLYP-D3(BJ)": 1.81}], "agreement": {"margin": 0.05, "all methods": {"on_each_member's_sign": {"agree": 9, "disagree": 0}, "on_each_pair's_order": {"agree": 33, "disagree": 2, "too_close_to_tell": 1}}, "PBE0-D3(BJ) against ωB97M-V": {"on_each_member's_sign": {"agree": 9, "disagree": 0}, "on_each_pair's_order": {"agree": 36, "disagree": 0}, "mean_difference": 0.0244, "mean_absolute_difference_as_percent_of_the_mean_size": 1.2, "mean_absolute_difference_in_changes_between_members_as_percent_of_their_mean_size": 3.1}, "r²SCAN-D4 against ωB97M-V": {"on_each_member's_sign": {"agree": 9, "disagree": 0}, "on_each_pair's_order": {"agree": 34, "disagree": 2}, "mean_difference": 0.0611, "mean_absolute_difference_as_percent_of_the_mean_size": 2.5, "mean_absolute_difference_in_changes_between_members_as_percent_of_their_mean_size": 7.0}, "B2GP-PLYP-D3(BJ) against ωB97M-V": {"on_each_member's_sign": {"agree": 9, "disagree": 0}, "on_each_pair's_order": {"agree": 35, "disagree": 0, "too_close_to_tell": 1}, "mean_difference": 0.0589, "mean_absolute_difference_as_percent_of_the_mean_size": 1.9, "mean_absolute_difference_in_changes_between_members_as_percent_of_their_mean_size": 5.6}, "CCSD(T) against ωB97M-V": {"on_each_member's_sign": {"agree": 2, "disagree": 0}, "on_each_pair's_order": {"agree": 1, "disagree": 0}, "mean_difference": -0.095, "mean_absolute_difference_as_percent_of_the_mean_size": 2.0, "mean_absolute_difference_in_changes_between_members_as_percent_of_their_mean_size": 5.6}}}]}